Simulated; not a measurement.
{"formula": "Ga3O3(PO4)", "space_group": "R3m", "property": "relaxed structure and formation energy", "method": {"name": "r²SCAN", "program": "dft", "known_error": "On oxides and halides in our tests, it missed measured formation enthalpies by 0.07 eV per atom and volumes by 1% on average. Its competing phases and elements may have used any of our builds. Put on one zero, their energies agreed within 0.13 meV per atom in nine of ten, but about one magnetic run in fifty ended in another state."}, "notes": ["A learned potential took the relaxation's first steps, and DFT finished it. No distortion of lower symmetry was looked for, except any that an order of spins or orbitals brings, so the crystal may be unstable against one.", "The hull is built from a list of measured and predicted phases of these elements, in the same method. Most of those were relaxed by a learned potential and then loosely by DFT, which in a few left the potential's cell as it was.", "A label such as O1 counts that element's sites, in the structure's order.", "The formation energy is relative to α-Ga, black P (measured enthalpies usually start from red P or else from white P, which lies higher) and O₂ molecules.", "Our list of phases has no other structure of this formula, so none was compared.", "The gap in r²SCAN is typically 20 to 30% too narrow, by our tests."], "structure": {"cell": {"a": 7.904, "c": 6.739}, "sites": [["Ga", "9b", 0.1299, 0.8701, 0], ["P", "3a", 0, 0, 0.5894], ["O", "3a", 0, 0, 0.8238], ["O", "9b", 0.207, 0.793, 0.772], ["O", "9b", 0.2265, 0.7735, 0.1965]], "relaxed_in": "r²SCAN", "before_relaxation": {"source": "a measured one from the Crystallography Open Database", "space_group": "R3m", "cell": {"a": 7.897, "c": 6.757}, "sites": [["Ga", "9b", 0.1301, 0.8699, 0], ["P", "3a", 0, 0, 0.5899], ["O", "3a", 0, 0, 0.8242], ["O", "9b", 0.2074, 0.7926, 0.7711], ["O", "9b", 0.2269, 0.7731, 0.1946]]}}, "values": {"formation_energy_eV_per_atom": -2.212, "energy_above_hull_meV_per_atom": 0, "cohesive_energy_eV_per_atom": 5.1, "band_gap_eV": 4.21, "gap_is_direct": false, "least_direct_gap_eV": 4.22, "density_g_per_cm3": 4.81, "volume_Å3_per_atom": 11.05, "magnetic_order": "none", "dimensions_of_bonding": 3, "is_polar": true, "nearest_neighbours_Å": {"P–O": 1.52, "Ga–O": 1.86}, "neighbours": {"Ga": "5 O (4 at 1.86 to 1.89 and 1 at 2.14 Å)", "P": "4 O (3 at 1.52 and 1 at 1.58 Å)", "O1": "1 P at 1.58 Å and 3 Ga at 2.14 Å", "O2": "3 Ga (1 at 1.86 and 2 at 1.89 Å)", "O3": "1 P at 1.52 Å and 1 Ga at 1.87 Å (P–O–Ga 150°)"}, "shortest_distances_of_other_pairs_Å": {"Ga–Ga": 3.08}, "lowest_mixture_of_other_formulas": [{"formula": "GaPO4", "space_group": "P3_121", "share_of_atoms": 0.545, "formation_energy_eV_per_atom": -2.312, "structure_is_from": "the Materials Project"}, {"formula": "Ga2O3", "space_group": "C2/m", "share_of_atoms": 0.455, "formation_energy_eV_per_atom": -2.087, "structure_is_from": "the Materials Project"}], "energy_above_that_mixture_meV_per_atom": -2}, "measured": ["Measured at an unlisted temperature: a = 7.897 Å and c = 6.757 Å (Xu et al., Crystal Growth & Design, 2008; COD 4503531). The relaxed volume is 0.1% smaller. In the measured cell, the relaxed fractional coordinates put every atom within 0.01 Å of its measured place.", "Measured: density 4.807 g/cm³ (single crystal, 293 K, X-ray density, single-crystal XRD).", "Measured: density 4.843 g/cm³ (trigonal, calculated from X-ray cell).", "Measured: volume 11.06 Å³/atom (293 K, diffraction)."], "notes_on_the_results": {"notes": ["Through its 5 O, Ga shares edges with 2 Ga, and corners with 4 Ga (Ga–O–Ga 124°) and 2 P. Through its 4 O, P shares corners with 6 Ga.", "The relaxed crystal is itself among the listed phases, one from the Materials Project, and the Materials Project or the COD lists a sample in its space group.", "No moments survive from a start with parallel spins.", "The band gap is indirect, from the zone-boundary point k = (0.5, 0, 0.5) to Γ. The least direct gap lies at Γ. Here k is in the reciprocal axes of the conventional cell."]}, "run_times": {"relaxation_and_ground_state": ["r²SCAN single point, 2 runs (11 atoms): 9 s (325 k-points) and 11 s (100 k-points, spin-polarised) on 4 vCPUs.", "r²SCAN relaxation (11 atoms, 100 k-points, 5 steps): 9 s on 4 vCPUs (AMD EPYC 9R45).", "r²SCAN single point with band energies, 2 runs (11 atoms, 100 k-points): 5 s (bands at 15 k-points) and 8 s (bands at 66 k-points) on 4 vCPUs (AMD EPYC 9R45).", "Together these used 2.8 vCPU-minutes."]}}